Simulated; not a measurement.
{"formula": "Y2IrGa3", "space_group": "P6_3/mmc", "property": "Mössbauer parameters", "of": {"nucleus": "193Ir"}, "method": {"name": "r²SCAN", "program": "dft", "known_error": "These runs use the DFT code's usual PAW data, as the ground state did."}, "notes": ["The hyperfine field rests on the calculated magnetic order, leaves out its orbital and dipolar parts, which can be as large, and isn't given as a value. It has hardly been tested at this nucleus, and may be several times off.", "Spin–orbit coupling is left out, which can move the gradients at and beside Ir. In our tests it moved some heavy elements' by next to nothing, and Bi's in Bi₂Se₃ by over half.", "The gradients are those of the magnetic state, whose order, uneven filling of the orbitals or slight distortion can give a site a gradient or an asymmetry that the structure's symmetry forbids."], "caution": "The crystal's structure or ground state is in some doubt; see the notes after the results.", "structure": {"cell": {"a": 5.477, "c": 8.579}, "sites": [["Y", "4f", "1/3", "2/3", 0.0509], ["Ir", "2a", 0, 0, 0], ["Ga", "6h", 0.8347, 0.6694, 0.25]], "relaxed_in": "r²SCAN", "starting_structure": "a calculated one from the Alexandria database"}, "values": {"sites": {"Ir": {"isomer_shift_mm_per_s": -0.06, "quadrupole_splitting_mm_per_s": 1.92, "Vzz_1e21_V_per_m2": 12.4, "asymmetry": 0, "Vzz_axis": "along c", "contact_hyperfine_field_T": null}}}, "ground_state": {"method": "r²SCAN", "program": "dft", "energy_above_hull_meV_per_atom": 47, "magnetic_order": "ferromagnetic", "kind_of_order_is_decided_in_this_method": false}, "notes_on_the_results": {"notes": ["The parameters are for atoms at rest. Velocities are for the γ ray of 73 keV. The splitting has the sign of eQVzz, for the ground level's tabulated quadrupole moment Q of +751 mb (Stone, IAEA, INDC(NDS)-0833, 2021).", "At Ir the calculation gives a contact hyperfine field of +7.2 T, counted as positive along the crystal's net spin moment.", "By Löwdin's projections in the DFT code, Ir's d orbitals hold 7.99 electrons, and dxy + dx²−y² − (dxz + dyz)/2 − dz² is +0.13, with z along the axis of Vzz. These counts move charge from anions to cations, so they compare only between sites with like neighbours, and to about 0.03 electron. A positive imbalance makes Vzz more positive, but uneven p orbitals, which aren't counted, often outweigh it.", "The isomer shift is against Ir metal, from the density at the nucleus by a straight line that is fitted to the measured shifts of 7 sites. So few sites make the known error itself unsure, and five of them are complex ions, which we calculated in salts of our own choice.", "The remaining notes are on the crystal's structure and ground state.", "Another structure of this formula, one from Alexandria in space group Cm, lies 11 meV per atom below the crystal.", "The magnetic order is undecided, since the lowest states are too close to rank with confidence. DFT often gives a metal weak moments that the real one lacks, so this one's may not be real."]}, "run_times": {"this_property": ["r²SCAN single point with electric field gradients (12 atoms, 1,152 k-points, spin-polarised): 5.0 min on 4 vCPUs (Intel Xeon).", "r²SCAN single point with electric field gradients on a coarser k-mesh as a check (12 atoms, 486 k-points, spin-polarised): 3.9 min on 4 vCPUs (Intel Xeon).", "r²SCAN single point (12 atoms, 486 k-points, spin-polarised): 27 s on 16 vCPUs (AMD EPYC).", "Together these used 42 vCPU-minutes."]}}